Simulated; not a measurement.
{"formula": "Cs2NaMnO4", "space_group": "P2_1/m", "property": "orbital make-up of the electronic states", "method": {"name": "r²SCAN+U (U = 1.7 eV on Mn), with Löwdin's projections of the states", "program": "our DFT code", "known_error": "In our tests on eleven compounds of Cr to Ni, VASP's U, which acts on other orbitals than our DFT code's, gave the d states 1 to 9 points more of the valence edge, in one made the lowest empty state another band's, and moved the d states' centre up by up to 0.4 eV and the anion's p down by up to 0.6 in the five where those were compared, while another choice of orbitals often changes a share by 10 to 60% of itself."}, "notes": ["Our DFT code projects the states on free atoms' orbitals, made orthogonal by Löwdin's method, and our own script averages over energy, so counts and shares are approximate.", "A shell's centre is the mean energy of the middle 80% of its filled states, over all its element's atoms, and its marks are the means around their 10% and 90% points. Its count includes its share of the bonds, so a formally empty shell has one too.", "What a shell has below the lowest energy that is counted, as in the 2s bands of N, O and F, is left out, so its count can be short.", "Energies are from the valence-band top, and states are counted down to −12 eV, or −17 for Cs 5p. A shell may have gaps between its marks, so its centre is a mean and needn't be a level. Weight in a distant band can pull a mark far out, and the centre too.", "The U lowers the filled states of the shell that it acts on and raises the empty ones, so these figures depend on its size.", "The shares of the highest filled and the lowest empty state are means over any states that are degenerate with them. Those within 0.3 eV can differ, since a flatter band nearby can outweigh that state.", "The rest of the states lies in shells that aren't named, such as most elements' outer s, or in no orbital, as between the atoms. Most metals' empty p shells aren't projected on, so their neighbours' counts and shares take in part of that weight.", "The empty d shell of Cs isn't projected on, so the other atoms' shares take in part of that weight.", "These states are calculated without spin–orbit coupling, which would split Cs 5p.", "The remaining notes are on the crystal's structure and ground state.", "In our tests on oxides, the gap in r²SCAN with a U missed measured ones by 0.5 eV on average, and was about as often too wide as too narrow.", "r²SCAN+U can choose the wrong magnetic order, or give one to a crystal that really has none."], "caution": "The crystal's structure or ground state is in some doubt; see the notes after the results.", "values": {"filled_shells": {"Cs 5p": {"electrons_per_atom": 5.9, "centre_eV": -7.98, "lower_mark_eV": -8.5, "upper_mark_eV": -7.2}, "Mn 3d": {"electrons_per_atom": 4.8, "centre_eV": -4.25, "lower_mark_eV": -5.4, "upper_mark_eV": -1.0}, "O 2p": {"electrons_per_atom": 5.0, "centre_eV": -2.75, "lower_mark_eV": -4.6, "upper_mark_eV": -1.1}}, "shares_within_0.3_eV_of_the_valence_band_top_percent": {"O 2p": 63, "Mn 3d": 32, "the rest": 5}, "shares_within_0.3_eV_of_the_conduction_band_bottom_percent": {"Mn 3d": 50, "O 2p": 41, "the rest": 9}, "shares_of_the_highest_filled_state_percent": {"O 2p": 66, "Mn 3d": 31, "the rest": 3}, "shares_of_the_lowest_empty_state_percent": {"Mn 3d": 50, "O 2p": 37, "the rest": 13}, "other_spins_edge_below_the_valence_band_top_eV": 1.2, "other_spins_edge_above_the_conduction_band_bottom_eV": 0.73, "top_and_bottom_have_opposite_spins": false}, "structure": {"cell": {"a": 6.035, "b": 6.133, "c": 8.253, "beta": 92.79}, "sites": [["Cs", "2e", 0.1503, 0.25, 0.182], ["Cs", "2e", 0.6993, 0.25, 0.4904], ["Na", "2e", 0.6287, 0.25, 0.973], ["Mn", "2e", 0.2071, 0.25, 0.7589], ["O", "2e", 0.199, 0.25, 0.5545], ["O", "2e", 0.9451, 0.25, 0.8253], ["O", "4f", 0.3468, 0.0276, 0.8332]], "relaxed_in": "r²SCAN+U (U = 1.7 eV on Mn)", "starting_structure": "a guess, made by putting other elements into another crystal's structure, and relaxing or resizing it with learned potentials"}, "ground_state": {"method": "r²SCAN+U", "program": "our DFT code", "energy_above_hull_meV_per_atom": 0, "magnetic_order": "ferromagnetic", "kind_of_order_is_decided_in_this_method": false}, "notes_on_the_results": {"notes": ["The highest energy at which Cs 5p holds most of the states is −7.38 eV, and the next band begins 1.80 eV above that.", "The remaining notes are on the crystal's structure and ground state.", "The magnetic order is undecided, since the lowest states are too close to rank with confidence.", "The gap depends on the order: in r²SCAN+U and on the same k-points, another state, with opposed spins and no net moment, has a gap that is 0.14 eV wider.", "The electrons with a U may settle in several states, and this is the lowest that a search found in this cell."]}, "run_times": {"this_property": ["Our DFT code, r²SCAN+U single point with density of states (16 atoms, 48 k-points, 567-point k-mesh for the density of states, spin-polarised): 1.9 min on 16 vCPUs (Intel Xeon)."]}}